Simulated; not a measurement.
{"formula": "KBaHgBi", "space_group": "F-43m", "property": "relaxed structure and formation energy", "method": {"name": "r²SCAN+rVV10", "program": "dft"}, "notes": ["A learned potential took the relaxation's first steps, and DFT finished it. No distortion of lower symmetry was looked for, except any that an order of spins or orbitals brings, so the crystal may be unstable against one.", "The values with spin–orbit coupling rest on a further run, with no atom moved. All the others leave it out.", "The hull is built from a list of measured and predicted phases of these elements, in the same method. Most of those were relaxed by a learned potential and then loosely by DFT, which in a few left the potential's cell as it was.", "Without spin–orbit coupling, which lowers free atoms of Tl, Pb, Bi and Po, the cohesive energy is too high.", "Our list of phases has no other structure of this formula, so none was compared.", "Its two gaps alone don't show whether spin–orbit coupling has inverted the bands.", "Without spin–orbit coupling, the gap in r²SCAN+rVV10 of a compound of Pb, Bi or Po can be far wider than the real one, as it is in PbTe and Bi₂Te₃.", "With spin–orbit coupling a gap in r²SCAN+rVV10 is usually too narrow, unless the bands are inverted, so it needn't be nearer the real one than the gap without."], "values": {"formation_energy_eV_per_atom": -0.762, "energy_above_hull_meV_per_atom": 0, "cohesive_energy_eV_per_atom": 2.37, "band_gap_eV": 0.91, "gap_is_direct": false, "least_direct_gap_eV": 1.28, "density_g_per_cm3": 6.74, "volume_Å3_per_atom": 36.11, "magnetic_order": "none", "formation_energy_with_spin_orbit_eV_per_atom": -0.759, "band_gap_with_spin_orbit_eV": 0.63, "least_direct_gap_with_spin_orbit_eV": 0.66, "dimensions_of_bonding": 3, "is_polar": false, "nearest_neighbours_Å": {"Ba–Hg": 3.61, "K–Bi": 3.61, "K–Hg": 3.61}, "neighbours": {"K": "4 Hg at 3.61 Å, 4 Bi at 3.61 Å and 6 Ba at 4.16 Å", "Ba": "4 Hg at 3.61 Å, 4 Bi at 3.61 Å and 6 K at 4.16 Å", "Hg": "4 Ba at 3.61 Å and 4 K at 3.61 Å", "Bi": "4 K at 3.61 Å and 4 Ba at 3.61 Å"}, "lowest_mixture_of_other_formulas": [{"formula": "KBaBi", "space_group": "P6_3/mmc", "share_of_atoms": 0.5, "formation_energy_eV_per_atom": -0.941, "structure_is_from": "OQMD"}, {"formula": "K2Hg7", "space_group": "P-3m1", "share_of_atoms": 0.188, "formation_energy_eV_per_atom": -0.235, "structure_is_from": "the Materials Project"}, {"formula": "Ba3Hg4Bi2", "space_group": "C2/m", "share_of_atoms": 0.188, "formation_energy_eV_per_atom": -0.764, "structure_is_from": "OQMD"}, {"formula": "K2BaHgBi2", "space_group": "Pmc2_1", "share_of_atoms": 0.125, "formation_energy_eV_per_atom": -0.675, "structure_is_from": "Alexandria"}], "energy_above_that_mixture_meV_per_atom": -20}, "structure": {"cell": {"a": 8.329}, "sites": [["K", "4a", 0, 0, 0], ["Ba", "4b", 0.5, 0.5, 0.5], ["Hg", "4c", 0.25, 0.25, 0.25], ["Bi", "4d", 0.75, 0.75, 0.75]], "relaxed_in": "r²SCAN+rVV10", "before_relaxation": {"source": "a calculated one from the Open Quantum Materials Database", "space_group": "F-43m", "cell": {"a": 8.492}, "sites": [["K", "4a", 0, 0, 0], ["Ba", "4b", 0.5, 0.5, 0.5], ["Hg", "4c", 0.25, 0.25, 0.25], ["Bi", "4d", 0.75, 0.75, 0.75]]}}, "notes_on_the_results": {"notes": ["The formation energy is relative to bcc K, bcc Ba, solid Hg and rhombohedral Bi.", "The relaxed crystal is itself among the listed phases, one from Alexandria.", "No moments survive from a start with parallel spins.", "The band gap is indirect, from a point near k = (0.41, 0.41, 0.41) to a point near k = (0.43, 0.01, 0.01). The least direct gap lies at L. Here k is in the reciprocal axes of the conventional cell."], "on_the_method": {"known_error": "On compounds with a large volume per atom in our tests, it missed measured formation enthalpies by 0.06 eV per atom and volumes by 1.7% on average. Its competing phases and elements may have used any of our builds. Put on one zero, their energies agreed within 0.13 meV per atom in nine of ten, but about one magnetic run in fifty ended in another state."}}, "run_times": {"relaxation_and_ground_state": ["The learned potential PET-MAD, first guess at the structure, which DFT may not use (4 atoms): 13 s on 4 vCPUs (AMD EPYC).", "r²SCAN+rVV10 single point, 2 runs (4 atoms, 4×4×4 k-mesh): 3 s and 5 s (spin-polarised) on 4 vCPUs (AMD EPYC).", "r²SCAN+rVV10 relaxation, 2 runs (4 atoms): 5 s (4×4×4 k-mesh, 5 steps) and 10 s (7×7×7 k-mesh, 4 steps) on 4 vCPUs.", "r²SCAN+rVV10 single point with band energies, 5 runs (4 atoms, 4×4×4 k-mesh): from 4 s (bands at 11 k-points) to 11 s (bands at 24 k-points) on 4 vCPUs, summing to 35 s.", "r²SCAN+rVV10+SOC single point with band energies (4 atoms, 4×4×4 k-mesh, bands at 10 k-points): 7 s on 4 vCPUs (Intel Xeon).", "r²SCAN+rVV10+SOC single point with band energies (4 atoms, 4×4×4 k-mesh, with a search for the band edges over many further k-points): 8 s on 16 vCPUs (Intel Xeon).", "Together these used 7.3 vCPU-minutes."]}}